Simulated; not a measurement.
{"formula": "LiNbO3", "space_group": "R-3c", "property": "Seebeck coefficient against doping and temperature", "of": {"carriers": "electrons"}, "method": {"name": "Boltzmann equation at a constant relaxation time, on HSE06's bands with spin–orbit coupling, as our own script fitted them to its levels and r²SCAN's", "program": "The DFT code and BoltzTraP2 26.3.1"}, "notes": ["BoltzTraP2 interpolated the bands from 312 k-points that symmetry leaves distinct, and misses further points near the edges by about 2 meV.", "Each mass is that of one parabolic band with as many electrons and the same conductivity or Seebeck coefficient.", "The values without an axis are for grains of all orientations side by side.", "While one sign of carrier conducts, the coefficient depends on how the relaxation time changes with energy, and not on its length. The second set of values has scattering in proportion to the density of states, which in doped crystals missed measurements by more, nearly always falling short, and sometimes had the wrong sign.", "Doping only moves the Fermi level in the static crystal's bands, which is crude at 10²¹ per cm³. Phonon drag and polarons are left out, and whether the crystal can be so doped or so heated isn't calculated.", "The remaining notes are on the crystal's structure and ground state.", "The gap in r²SCAN is typically 20 to 30% too narrow, by our tests."], "caution": "Some of these results are doubtful; see the notes after them.", "values": {"net_doping_per_cm3": [1e+18, 1e+19, 1e+20, 1e+21], "seebeck_coefficient_microvolt_per_K": {"300 K": [-622, -424, -235, -85], "600 K": [-716, -518, -322, -139], "900 K": [-762, -564, -366, -174]}, "seebeck_coefficient_with_scattering_by_density_of_states_microvolt_per_K": {"300 K": [-551, -355, -172, -68], "600 K": [-664, -467, -274, -117], "900 K": [-725, -527, -331, -152]}, "seebeck_coefficient_by_axis_microvolt_per_K": {"a": {"300 K": [-622, -425, -236, -86], "600 K": [-717, -519, -323, -140], "900 K": [-763, -565, -367, -175]}, "c": {"300 K": [-621, -424, -235, -85], "600 K": [-716, -517, -321, -138], "900 K": [-761, -562, -365, -173]}}, "conductivity_over_relaxation_time_1e18_per_ohm_m_s": {"300 K": [0.044, 0.44, 4.4, 41], "600 K": [0.042, 0.42, 4.2, 40], "900 K": [0.04, 0.4, 4.0, 39]}, "conductivity_over_relaxation_time_by_axis_1e18_per_ohm_m_s": {"a": {"300 K": [0.038, 0.38, 3.8, 36], "600 K": [0.036, 0.36, 3.6, 35], "900 K": [0.035, 0.35, 3.5, 34]}, "c": {"300 K": [0.057, 0.57, 5.6, 52], "600 K": [0.053, 0.53, 5.3, 50], "900 K": [0.051, 0.51, 5.0, 49]}}, "fermi_level_above_the_conduction_band_bottom_eV": {"300 K": [-0.12, -0.06, 0.01, 0.12], "600 K": [-0.3, -0.18, -0.06, 0.11], "900 K": [-0.5, -0.32, -0.14, 0.08]}, "conductivity_mass_in_electron_masses": {"300 K": [0.63, 0.64, 0.64, 0.69], "600 K": [0.67, 0.67, 0.68, 0.71], "900 K": [0.7, 0.7, 0.71, 0.73]}, "seebeck_mass_in_electron_masses": {"300 K": [2.7, 2.7, 2.8, 3.0], "600 K": [2.8, 2.8, 2.8, 2.7], "900 K": [2.7, 2.7, 2.7, 2.6]}, "highest_power_factor_over_relaxation_time_1e10_W_per_m_K2_s": {"300 K": 33, "600 K": 78, "900 K": 120}, "doping_at_that_power_factor_per_cm3": {"300 K": 5e+20, "600 K": 8e+20, "900 K": 1e+21}, "seebeck_coefficient_at_that_power_factor_microvolt_per_K": {"300 K": -125, "600 K": -156, "900 K": -174}, "gap_of_these_bands_eV": 3.94}, "structure": {"cell": {"a": 5.185, "c": 13.688}, "sites": [["Li", "6a", 0, 0, 0.25], ["Nb", "6b", 0, 0, 0], ["O", "18e", 0.3784, 0, 0.25]], "relaxed_in": "r²SCAN", "starting_structure": "a calculated one from the Materials Project"}, "ground_state": {"method": "r²SCAN", "program": "dft", "energy_above_hull_meV_per_atom": 32, "magnetic_order": "none"}, "notes_on_the_results": {"notes": ["The bands are r²SCAN's, corrected by a fit to HSE06's own levels at 51 k-points. Near the edges the fit misses a point that is left out of it by about 4 meV, on average.", "The bands have a gap of 3.94 eV, against a gap of 2.97 eV in r²SCAN with spin–orbit coupling.", "Within 0.3 eV of their bottom, the conduction bands have minima at the zone-boundary point k = (0, 0.5, 1) (3 valleys), at Γ (one valley, 0.03 eV higher), at Γ (one valley, 0.08 eV higher) and at Γ (one valley, 0.22 eV higher). Here k is in the reciprocal axes of the conventional cell. Valleys with a barrier of under 15 meV between them count as one.", "The highest power factor is sought among the dopings of 10¹⁷ to 10²¹ per cm³ that give the coefficient the carriers' own sign, and leave the Fermi level within 0.5 eV of the gap. At 900 K it is still rising at one of those limits.", "The remaining notes are on the crystal's structure and ground state.", "The crystal lies 32 meV per atom above another structure of this formula, a measured one (COD 2101175) in space group R3c."], "on_the_method": {"known_error": "In our only tests with gaps over 1 eV in r²SCAN, on three oxides and TiCoSb, whose gaps reach 2.2 eV, it fell short of all 14 measured coefficients, typically by a third."}}, "run_times": {"this_property": ["r²SCAN+SOC single point with band energies, 3 runs (10 atoms, 108 k-points): from 6 s (bands at 44 k-points) to 18 s (bands at 143 k-points) on 16 vCPUs (AMD EPYC), summing to 38 s.", "r²SCAN+SOC single point with band energies, 2 runs (10 atoms, 108 k-points): 8 s (bands at 13 k-points) and 10 s (bands at 10 k-points) on 4 vCPUs (AMD EPYC).", "Gaussian-process model of a hybrid's correction to the bands, 3 runs: 2 to 3 s each on 4 vCPUs (AMD EPYC), summing to 7 s.", "HSE06+SOC single point with band energies, 2 runs (10 atoms, 4×4×4 k-mesh, light settings): 56 s (bands at 21 k-points) and 60 s (bands at 17 k-points) on 16 vCPUs (AMD EPYC).", "BoltzTraP2, band interpolation and Boltzmann transport (10 atoms, 11 bands, 312 irreducible k-points): 8 s on 4 vCPUs (AMD EPYC).", "BoltzTraP2, band interpolation and search for valleys (10 atoms, 11 bands, 312 irreducible k-points): 5 s on 4 vCPUs (AMD EPYC).", "Together these used 44 vCPU-minutes."]}}